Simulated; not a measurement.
{"formula": "TiTaGe2As2", "space_group": "P4mm", "property": "plasma frequency and Fermi velocity", "method": {"name": "r²SCAN", "program": "The DFT code and BoltzTraP2 26.3.1", "known_error": "In our tests on 28 metals, its plasma frequencies missed the measured ones by 13% in the median and were mostly too high, most of all in the magnets Fe and FeSn, at 1.7 and 2.6 times the measured."}, "notes": ["BoltzTraP2 interpolated the bands from 455 irreducible k-points. The sums over the Fermi surface are at 300 K, without spin–orbit coupling. The plasma frequency is Drude's, unscreened. All electrons are taken to have one mean free path λ, which isn't calculated. Correlations that make electrons heavier are left out."], "values": {"plasma_frequency_eV": 3.47, "rms_fermi_velocity_1e5_m_per_s": 5.85, "resistivity_times_mean_free_path_1e-16_ohm_m2": 25.1, "lowest_plasma_frequency_eV": 1.79, "highest_plasma_frequency_eV": 4.06, "resistivity_times_mean_free_path_along_best_axis_1e-16_ohm_m2": 18.9, "resistivity_times_mean_free_path_along_worst_axis_1e-16_ohm_m2": 71.0}, "structure": {"cell": {"a": 3.562, "c": 7.905}, "sites": [["Ti", "1a", 0, 0, 0], ["Ta", "1b", 0.5, 0.5, 0.4701], ["Ge", "2c", 0.5, 0, 0.7363], ["As", "1a", 0, 0, 0.3397], ["As", "1b", 0.5, 0.5, 0.1207]], "relaxed_in": "r²SCAN", "starting_structure": "a calculated one from the Open Quantum Materials Database"}, "ground_state": {"method": "r²SCAN", "program": "dft", "energy_above_hull_meV_per_atom": 62, "magnetic_order": "none"}, "notes_on_the_results": {"notes": ["The plasma frequency is 4.06 eV in the ab plane and 1.79 along c, with a root mean square of 3.47. On their own k-mesh, these sums have 0.23 states per eV and atom at the Fermi level.", "The resistivity times λ is 18.9 × 10⁻¹⁶ Ω m² in the ab plane and 71.0 along c, with a harmonic mean of 25.1."]}, "run_times": {"this_property": ["r²SCAN single point with band energies, 4 runs (6 atoms, 432 k-points): from 14 s (bands at 75 k-points) to 36 s (bands at 320 k-points) on 4 vCPUs (AMD EPYC), summing to 99 s.", "r²SCAN single point with band energies (6 atoms, 432 k-points, bands at 455 k-points): 11 s on 16 vCPUs (AMD EPYC).", "BoltzTraP2, band interpolation and Boltzmann transport, 3 runs (6 atoms, 4 bands): from 4 s (75 irreducible k-points) to 5 s (455 irreducible k-points) on 4 vCPUs (AMD EPYC), summing to 14 s.", "Together these used 10 vCPU-minutes."]}}